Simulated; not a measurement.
{"formula": "Mg4Pd2PtAu", "space_group": "R-3m", "property": "Mössbauer parameters", "of": {"nucleus": "197Au"}, "method": {"name": "r²SCAN", "program": "dft", "known_error": "Those of linear gold(I) were 11 to 38% too small, and those of square-planar gold(III) up to 1.9 mm/s off, most of all where the measured one is near zero."}, "notes": ["Spin–orbit coupling is left out, which can move the gradients at and beside Pt and Au. In our tests it moved some heavy elements' by next to nothing, and Bi's in Bi₂Se₃ by over half.", "The line was fitted to shifts from −1.47 to +2.45 mm/s, so one outside that range may be further off."], "values": {"sites": {"Au": {"isomer_shift_mm_per_s": null, "quadrupole_splitting_mm_per_s": 0.13, "Vzz_1e21_V_per_m2": 1.2, "asymmetry": 0, "Vzz_axis": "along c (towards a neighbouring Mg)"}}}, "structure": {"cell": {"a": 4.496, "c": 22.024}, "sites": [["Mg", "6c", 0, 0, 0.1229], ["Mg", "6c", 0, 0, 0.3729], ["Pd", "6c", 0, 0, 0.2497], ["Pt", "3a", 0, 0, 0], ["Au", "3b", 0, 0, 0.5]], "relaxed_in": "r²SCAN", "starting_structure": "a calculated one from the Alexandria database"}, "ground_state": {"method": "r²SCAN", "program": "dft", "energy_above_hull_meV_per_atom": 9, "magnetic_order": "none"}, "notes_on_the_results": {"notes": ["The parameters are for atoms at rest. Velocities are for the γ ray of 77.3 keV. The splitting has the sign of eQVzz, for the ground level's tabulated quadrupole moment Q of +547 mb (Stone, IAEA, INDC(NDS)-0833, 2021).", "At Au the isomer shift comes out as +4.37 mm/s.", "By Löwdin's projections in the DFT code, Au's d orbitals hold 9.81 electrons, and dxy + dx²−y² − (dxz + dyz)/2 − dz² is 0.00, with z along the axis of Vzz. These counts move charge from anions to cations, so they compare only between sites with like neighbours, and to about 0.03 electron. A positive imbalance makes Vzz more positive, but uneven p orbitals, which aren't counted, often outweigh it.", "The isomer shift is against a source in Pt, from the density at the nucleus by a straight line that is fitted to the measured shifts of 12 sites. It misses those by nearly a fifth of their range, so the shift isn't given as a value."]}, "run_times": {"this_property": ["r²SCAN single point with electric field gradients (8 atoms, 2,916 k-points): 63 s on 4 vCPUs (Intel Xeon).", "r²SCAN single point with electric field gradients on a coarser k-mesh as a check (8 atoms, 1,372 k-points): 25 s on 4 vCPUs (Intel Xeon).", "r²SCAN single point (8 atoms, 864 k-points): 20 s on 4 vCPUs (AMD EPYC).", "Together these used 7.2 vCPU-minutes."]}}